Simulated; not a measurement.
{"film": "amorphous In–Zn oxide (In:Zn = 2:1)", "defect": "an oxygen vacancy", "method": "Plane-wave PAW DFT in VASP 6.6.1, with the potentials In_d, Ga_d_GW, Zn, O and H, at 450 eV, in a periodic amorphous cell of about 72 metal atoms, made self-consistent at the one k-point (¼, ¼, ¼). Each run begins with a rough one in PBEsol, which in a charged cell gives a BRMIX warning, as it starts from neutral atoms. Every run is a single point at a structure that r²SCAN relaxed in our DFT code, in a cell that a learned potential had quenched. A defect's structure is a minimum from a search about one site. It needn't be the lowest there, nor its charge the stable one. The cell has one defect for about 100 O, and a uniform background cancels any charge. Its O are matched to the perfect film's by the least movement, which also names any vacant site, and a distance from the defect is from the nearest of that site and its H. The O K edge is the absorption of X-rays by one O's 1s electron, in the dipole approximation, as the mean of three polarisations. The cell is made self-consistent, without spin, with a whole 1s electron or half of one taken from that O and from the cell, in the meta-GGA r²SCAN or LAK. With that density held, the empty levels are found at four special k-points. A line's energy is its level, plus the cost in total energy of the whole hole in the same functional, plus one constant for each method, which puts crystalline ZnO's highest peak at 537.6 eV, the median of seven published spectra, which span 1.1 eV. Lines are Gaussians, 1 eV wide at half height, and there are no vibrations or excitations of a second electron. Everything is for 528 to 548 eV. The edge is where the cross-section first reaches 0.25 Mb, the mean energy is weighted by it, and a peak is a maximum that stands out by 3% of the highest. An initial-state shift is the depth of r²SCAN's 1s level with no hole, less the mean in the perfect cell. For that, the levels of the half of the atoms that lie furthest from the defect are aligned with the perfect cell's. The O is the hydroxyl's, or at a vacancy the one within 4 Å whose level the vacancy changes most, up or down. It's compared with the O at the same site of the perfect film. A film's spectrum would be the mean over all its O. The initial-state shifts aren't corrected for the charged defect's periodic images or background. In, Ga and Zn count as bonded to O within 2.65, 2.35 and 2.5 Å, and to H within 2.45, 2.2 and 2.25, and H to O within 1.3.", "film's_making": "The film is modelled by 8 cubic, periodic and stoichiometric cells of 168 atoms, with no surface and no hydrogen of their own. A learned potential cooled each from a melt, at 30 K/ps from 1,900 to 700 K, at no pressure. Most compositions were cooled more slowly, but those like this one then tend to crystallise. r²SCAN relaxed the cells to zero pressure, though a cube keeps a shear stress of about 1 GPa, and aged them: it put a vacancy (neutral, and +2) or a proton at each O, or a hydride beside each metal atom, relaxed, undid that and relaxed again, and kept any form that was over 0.04 eV lower with no O–O or metal–metal bond. A wider search can still find lower ones. A sputtered or ALD film isn't made so, and its structure may differ.", "known_errors": "At three sites in r²SCAN with a whole hole, a 3×3×3 mesh in place of the four k-points changed the cross-section by 1% on average, and moved the edge and peaks by at most 0.1 eV, though a faint peak can come or go. No larger cell was tried, and no second code has repeated a spectrum.", "lab_check": "Six measured peaks of crystalline β-Ga₂O₃, In₂O₃ and Mg(OH)₂ were compared with our nearest ones. On the scale that we had fixed beforehand, from the highest peaks of ZnO and MgO, r²SCAN's with a whole hole were 1.0 eV off on average, or 30% of the peaks' spacing, which misses our bar of 15%. That matched different peaks of MgO, so after seeing the spectra we set the scale here on ZnO alone. On it the miss is 0.5 eV (15%) with a whole hole in either functional, which is no fresh test. Half a hole does as well on the oxides, but gives no separate first peak in the hydroxide. The heights weren't checked, and we found no measured spectrum of a film like these or of a defect.", "series": "O K edges: oxygen vacancies in amorphous In–Zn oxide (In:Zn = 2:1)", "cell": {"name": "cell 5, site 156", "atoms_with_no_defect": "In48 Zn24 O96", "side_Å": 12.98, "film's_density_g/cm³": 6.48}, "charge": "+2", "metals_about_the_vacant_site_in_the_perfect_film": "In4", "atoms_within_4_Å_of_the_defect_or_described_below,_by_their_numbers_in_this_cell,_xyz_in_Å": "the vacant site: 0.00 0.00 0.00; O 98: -0.69 -2.01 0.31; In 16: 1.80 0.47 1.46; In 41: 0.76 -1.92 -1.18; O 147: 2.28 -0.87 -0.11; O 148: 0.01 0.59 2.55; In 2: -0.71 -1.35 2.23; O 161: 1.20 2.52 0.85; In 31: -1.97 1.98 -0.90; O 117: -1.51 0.80 -2.50; O 133: -3.47 0.78 -0.05; O 110: -0.29 3.14 -1.69; O 157: -1.97 2.85 0.94; Zn 71: -0.31 3.00 2.02; O 162: -2.77 -0.65 2.26; O 103: -0.50 -2.35 -2.84; Zn 49: -3.54 -1.11 0.44; O 149: 1.18 -2.38 2.65; O 165: -3.02 -2.18 -1.13; Zn 50: 0.41 2.08 -3.27; In 4: -2.30 -1.02 -3.02; Zn 70: -1.88 -3.45 -0.21", "about_this_form": ["A wider search in r²SCAN has since found a lower form at this site and charge."], "O": "atom 147", "is": "the most changed O within 4 Å", "neighbours_(and_how_many_O_each_metal_has)": "In at 2.12 Å (5 O), In at 2.13 Å (5 O), In at 2.42 Å (5 O), In at 2.49 Å (6 O)", "from_the_defect_Å": 2.44, "in_the_perfect_film": "In at 2.16 Å (6 O), In at 2.19 Å (6 O), In at 2.20 Å (6 O), In at 2.39 Å (5 O)", "moved_from_there_Å": 0.33, "initial-state_shift_in_r²SCAN_eV": 0.19, "of_which_the_change_from_the_perfect_film_eV": 0.67, "absorption_in_the_perfect_film": {"cross-section_in_Mb_at_every_0.5_eV_from_528_eV": {"r²SCAN, whole hole": "0.00 0.00 0.00 0.01 0.02 0.08 0.22 0.46 0.69 0.85 0.84 0.73 0.62 0.55 0.53 0.52 0.55 0.65 0.77 0.80 0.73 0.72 0.72 0.70 0.61 0.50 0.47 0.49 0.51 0.44 0.37 0.36 0.33 0.32 0.30 0.28 0.28 0.27 0.28 0.29 0.29", "r²SCAN, half a hole": "0.00 0.00 0.01 0.03 0.07 0.16 0.31 0.49 0.71 0.90 0.92 0.82 0.69 0.59 0.59 0.58 0.63 0.76 0.89 0.88 0.88 0.91 0.92 0.85 0.73 0.64 0.62 0.65 0.62 0.52 0.48 0.44 0.41 0.37 0.34 0.33 0.32 0.32 0.32 0.31 0.31", "LAK, whole hole": "0.00 0.00 0.00 0.01 0.03 0.09 0.24 0.47 0.67 0.82 0.80 0.70 0.62 0.57 0.54 0.52 0.52 0.62 0.75 0.77 0.70 0.68 0.68 0.66 0.60 0.50 0.46 0.48 0.51 0.44 0.36 0.34 0.32 0.31 0.30 0.28 0.27 0.27 0.27 0.28 0.28"}, "peaks_in_eV_(and_Mb)": {"r²SCAN, whole hole": "532.7 (0.87), 537.3 (0.81), 541.9 (0.51)", "r²SCAN, half a hole": "532.8 (0.93), 537.2 (0.90), 538.8 (0.92)", "LAK, whole hole": "532.6 (0.83), 537.3 (0.78), 541.9 (0.51)"}, "edge_eV": {"r²SCAN, whole hole": 531.06, "r²SCAN, half a hole": 530.81, "LAK, whole hole": 531.02}, "mean_energy_eV": {"r²SCAN, whole hole": 538.16, "r²SCAN, half a hole": 538.25, "LAK, whole hole": 538.15}}, "absorption_with_the_defect": {"cross-section_in_Mb_at_every_0.5_eV_from_528_eV": {"r²SCAN, whole hole": "0.00 0.00 0.00 0.01 0.04 0.12 0.34 0.72 0.95 0.97 0.86 0.73 0.56 0.45 0.44 0.51 0.59 0.66 0.70 0.73 0.69 0.63 0.59 0.53 0.47 0.41 0.37 0.37 0.38 0.37 0.34 0.32 0.33 0.36 0.35 0.33 0.32 0.33 0.33 0.32 0.33", "r²SCAN, half a hole": "0.00 0.00 0.00 0.02 0.07 0.19 0.45 0.72 0.96 1.10 1.08 0.90 0.67 0.54 0.55 0.62 0.72 0.78 0.81 0.83 0.83 0.83 0.79 0.69 0.57 0.48 0.45 0.47 0.47 0.44 0.39 0.39 0.41 0.42 0.38 0.36 0.37 0.36 0.35 0.35 0.36", "LAK, whole hole": "0.00 0.00 0.00 0.02 0.07 0.17 0.41 0.76 0.90 0.89 0.79 0.70 0.56 0.46 0.45 0.52 0.59 0.65 0.65 0.68 0.66 0.60 0.57 0.52 0.46 0.41 0.37 0.36 0.36 0.36 0.34 0.31 0.32 0.35 0.35 0.32 0.31 0.33 0.32 0.32 0.32"}, "peaks_in_eV_(and_Mb)": {"r²SCAN, whole hole": "532.3 (0.98), 537.5 (0.73), 544.6 (0.36)", "r²SCAN, half a hole": "532.7 (1.11), 538.2 (0.83), 544.2 (0.42)", "LAK, whole hole": "532.2 (0.91), 537.6 (0.69), 544.7 (0.35)"}, "edge_eV": {"r²SCAN, whole hole": 530.85, "r²SCAN, half a hole": 530.63, "LAK, whole hole": 530.72}, "mean_energy_eV": {"r²SCAN, whole hole": 537.92, "r²SCAN, half a hole": 537.88, "LAK, whole hole": 537.87}}, "change_from_the_perfect_film_eV": {"edge": {"r²SCAN, whole hole": -0.21, "r²SCAN, half a hole": -0.17, "LAK, whole hole": -0.29}, "mean energy": {"r²SCAN, whole hole": -0.24, "r²SCAN, half a hole": -0.37, "LAK, whole hole": -0.29}}, "run_times": ["r²SCAN ground state, with core levels and field gradients, in VASP, 2 runs (167 to 168 atoms): 734 to 785 s each on 16 vCPUs (AMD EPYC).", "r²SCAN single point with a core hole, and its absorption at that density, in VASP, 2 runs (167 to 168 atoms): 1,299 to 2,058 s each on 16 vCPUs (AMD EPYC).", "r²SCAN single point with half a core hole, and its absorption at that density, in VASP, 2 runs (167 to 168 atoms): 2,105 to 2,766 s each on 16 vCPUs (AMD EPYC).", "LAK single point with a core hole, and its absorption at that density, in VASP, 2 runs (167 to 168 atoms): 2,286 to 2,741 s each on 16 vCPUs (AMD EPYC).", "LAK ground state, with core levels and field gradients, in VASP, 2 runs (167 to 168 atoms): 674 to 834 s each on 16 vCPUs (AMD EPYC, Intel Xeon)."]}